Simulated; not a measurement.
{"formula": "Rb3ScBi2", "space_group": "Ibam", "property": "refractive index and optical absorption", "method": {"name": "r²SCAN with spin–orbit coupling, by independent particles, with the shift that would give HSE06's gap without the coupling, and without excitons, local fields or phonons", "program": "dft", "known_error": "In our tests it missed 15 measured gaps of compounds of Tl, Pb or Bi by 0.4 eV on average, mostly too low, and eight refractive indices were 4% too high."}, "notes": ["Each transition is smeared by 0.1 eV, which limits how well an onset is placed.", "The remaining notes are on the crystal's structure and ground state.", "Without spin–orbit coupling, the gap in r²SCAN+rVV10 of a compound of Pb, Bi or Po can be far wider than the real one, as it is in PbTe and Bi₂Te₃.", "With spin–orbit coupling a gap in r²SCAN+rVV10 is usually too narrow, so it needn't be nearer the real one than the gap without."], "values": {"refractive_index_at_long_wavelengths": 2.68, "electronic_permittivity": 7.17, "refractive_index_at_589_nm": 2.88, "refractive_index_at_589_nm_by_polarisation": {"along a": 3.05, "along b": 2.89, "along c": 2.69}, "birefringence_at_long_wavelengths": 0.247, "birefringence_at_589_nm": 0.359, "abbe_number": null, "onset_of_direct_absorption_at_1_per_μm_eV": 1.29, "onset_above_band_gap_eV": 0.54, "onset_of_direct_absorption_at_10_per_μm_eV": 1.59, "direct_absorption_at_589_nm_per_μm": 21, "efficiency_of_an_ideal_solar_cell_0.5_μm_thick_by_direct_absorption_percent": 15.8}, "structure": {"cell": {"a": 8.775, "b": 16.342, "c": 7.477}, "sites": [["Rb", "4a", 0, 0, 0.25], ["Rb", "8j", 0.2122, 0.3183, 0], ["Sc", "4b", 0.5, 0, 0.25], ["Bi", "8j", 0.1875, 0.5968, 0]], "relaxed_in": "r²SCAN+rVV10", "starting_structure": "a guess, made by putting other elements into another crystal's structure, and relaxing or resizing it with learned potentials"}, "ground_state": {"method": "r²SCAN+rVV10", "program": "dft", "energy_above_hull_meV_per_atom": 0, "magnetic_order": "none"}, "notes_on_the_results": {"notes": ["Every transition is moved up by 0.09 eV, which without the coupling would make the least direct gap 0.91 eV, as in HSE06. The coupling narrows r²SCAN's least direct gap by 0.16 eV, to 0.66 eV, which the shift makes 0.75 eV. It narrows r²SCAN's band gap by 0.16 eV, and the same change turns the 0.91 eV in HSE06 into 0.75 eV.", "Direct absorption that is under 1 per μm, but can still matter in a thick piece, begins at the least direct gap of 0.75 eV.", "Some polarisation reaches 1 per μm at 1.27 eV, and at 1.38 eV all of them do, a spread of 0.11 eV. By axis, it is first reached at 1.33 eV along a, 1.38 eV along b and 1.27 eV along c.", "Up to 8 eV, the mean ε₂, smoothed by 0.1 eV, has a peak of 7.3 at 2.7 eV.", "Light of 589 nm lies above the direct gap, so the index there is the real part of a complex one, which we haven't tested and which can change fast with the wavelength. The mean index doesn't rise from 656 nm to 486, where it is 2.93 and 2.77, so it has no Abbe number.", "Sunlight (AM1.5G) offers 58.0 mA/cm² above the band gap of 0.75 eV, of which a film 500 nm thick on a mirror, with no reflection at its front, absorbs 37.7. With only the radiative loss of a perfect absorber with that gap, a film's efficiency would be 15.8%.", "Without the coupling, by the same functional and shift, absorption would reach 1 per μm at 1.48 eV, which is 0.57 eV above its band gap of 0.91 eV; the spread between polarisations would be 0.22 eV; at 589 nm the absorption would be 24 per μm and the index 3.22; a film's efficiency would be 17.3%."]}, "run_times": {"this_property": ["r²SCAN single point, 2 runs (12 atoms): 15 s (16 k-points) and 23 s (75 k-points) on 4 vCPUs (Intel Xeon).", "r²SCAN single point with band energies (12 atoms, 48 k-points, bands at 62 k-points): 19 s on 16 vCPUs (Intel Xeon).", "r²SCAN single point with band energies (12 atoms, 48 k-points, bands at 4 k-points): 23 s on 4 vCPUs (Intel Xeon).", "HSE06 single point with band energies (12 atoms, 32 k-points, bands at 2 k-points): 32 s on 32 vCPUs (Intel Xeon).", "r²SCAN+SOC single point with band energies (12 atoms, 32 k-points, with a search for the band edges over many further k-points): 25 s on 16 vCPUs (Intel Xeon).", "r²SCAN+SOC ground state and band symmetries (12 atoms, 4×4×4 k-mesh): 2.4 min on 16 vCPUs (Intel Xeon).", "r²SCAN+SOC single point with independent-particle optics (12 atoms, 135 k-points, 1,080-point k-mesh for the optics, 332 bands): 28 min on 16 vCPUs (Intel Xeon).", "r²SCAN single point with independent-particle optics (12 atoms, 135 k-points, 1,080-point k-mesh for the optics, 166 bands): 2.0 min on 16 vCPUs (Intel Xeon).", "r²SCAN single point with independent-particle optics (12 atoms, 72 k-points, 36-point k-mesh for the optics, 166 bands, k·p interpolation between the k-points): 2.8 min on 4 vCPUs (Intel Xeon).", "Together these used 9.5 vCPU-hours."]}}